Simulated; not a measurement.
{"formula": "Ni9Ga2Te", "space_group": "P4/mmm", "property": "Bader charges", "method": {"name": "r²SCAN, with Bader's analysis of the density", "program": "our DFT code", "known_error": "In our tests on over 100 crystals, our DFT code's and VASP's mean charges of an element differed by 0.01 e in the median, and by about 0.3 e at most, in perchlorates, where our DFT code's match a calculation with all the electrons."}, "notes": ["Sites are numbered by element in the order of the structure's list, and are given only where an element's atoms differ by 0.05 e or more.", "A Bader charge is not an oxidation state: in a salt it's usually smaller, and in an alloy it also counts how the atoms share the space.", "Our own script averages the atoms' charges, and gives any maximum of the density on a bond between two like atoms of a non-metal or metalloid to those atoms.", "Electrons between the atoms, as in an electride, count as an atom's unless the density has a maximum there.", "The values leave out spin–orbit coupling."], "caution": "The crystal's structure or ground state is in some doubt; see the notes after the results.", "values": {"mean_charges_e": {"Ni": -0.11, "Ga": 0.45, "Te": 0.06}, "charges_of_unlike_sites_e": {"Ni1": -0.05, "Ni2": -0.16, "Ni3": -0.12, "Ni4": -0.09}, "mean_basin_volumes_Å3": {"Ni": 11.1, "Ga": 11.1, "Te": 17.1}}, "structure": {"cell": {"a": 3.606, "c": 10.735}, "sites": [["Ni", "1a", 0, 0, 0], ["Ni", "2e", 0, 0.5, 0.5], ["Ni", "2g", 0, 0, 0.3382], ["Ni", "4i", 0, 0.5, 0.1777], ["Ga", "2h", 0.5, 0.5, 0.3413], ["Te", "1c", 0.5, 0.5, 0]], "relaxed_in": "r²SCAN", "starting_structure": "a calculated one from the Alexandria database"}, "ground_state": {"method": "r²SCAN", "program": "our DFT code", "energy_above_hull_meV_per_atom": 73, "magnetic_order": "ferromagnetic", "kind_of_order_is_decided_in_this_method": false}, "notes_on_the_results": {"notes": ["The remaining notes are on the crystal's structure and ground state.", "The magnetic order is undecided, since the lowest states are too close to rank with confidence. DFT often gives a metal weak moments that the real one lacks, so this one's may not be real."]}, "run_times": {"this_property": ["Our DFT code, r²SCAN single point with Bader charges (12 atoms, 784 k-points, spin-polarised): 42 s on 16 vCPUs (AMD EPYC)."]}}